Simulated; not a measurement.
{"formula": "YMoN2", "space_group": "Pnma", "property": "Bader charges", "method": {"name": "r²SCAN, with Bader's analysis of the density", "program": "our DFT code", "known_error": "In our tests on over 100 crystals, our DFT code's and VASP's mean charges of an element differed by 0.01 e in the median, and by about 0.3 e at most, in perchlorates, where our DFT code's match a calculation with all the electrons."}, "notes": ["Sites are numbered by element in the order of the structure's list, and are given only where an element's atoms differ by 0.05 e or more.", "A Bader charge is not an oxidation state: in a salt it's usually smaller, and in an alloy it also counts how the atoms share the space.", "Our own script averages the atoms' charges, and gives any maximum of the density on a bond between two like atoms of a non-metal or metalloid to those atoms.", "Electrons between the atoms, as in an electride, count as an atom's unless the density has a maximum there."], "structure": {"cell": {"a": 5.705, "b": 3.189, "c": 10.548}, "sites": [["Y", "4c", 0.0777, 0.25, 0.1468], ["Mo", "4c", 0.4364, 0.25, 0.9083], ["N", "4c", 0.1649, 0.25, 0.7496], ["N", "4c", 0.2589, 0.25, 0.4928]], "relaxed_in": "r²SCAN", "starting_structure": "a calculated one from the Alexandria database"}, "values": {"mean_charges_e": {"Y": 1.96, "Mo": 1.33, "N": -1.64}, "charges_of_unlike_sites_e": {"N1": -1.7, "N2": -1.58}, "mean_basin_volumes_Å3": {"Y": 11.8, "Mo": 12.8, "N": 11.7}}, "ground_state": {"method": "r²SCAN", "program": "our DFT code", "energy_above_hull_meV_per_atom": 0, "magnetic_order": "none"}, "run_times": {"this_property": ["Our DFT code, r²SCAN single point with Bader charges (16 atoms, 504 k-points): 12 s on 16 vCPUs (AMD EPYC)."]}}